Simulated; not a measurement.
{"formula": "RbNdSi(CN2)4", "space_group": "I-4", "property": "band gap", "method": {"name": "HSE06, without phonons or spin–orbit coupling", "program": "our DFT code", "known_error": "In our tests on crystals other than halides to which it gave 4 to 6 eV, HSE06 missed 14 measured band gaps by 0.4 eV on average, nearly always too narrow, and 28 edges of absorption by as much, either way."}, "notes": ["Real 4f levels can lie within the gap, and absorb light below it.", "Coordinates of k are in the reciprocal axes of the conventional cell.", "The remaining notes are on the crystal's structure and ground state.", "Nd is calculated as trivalent, with its 4f electrons held in the core, so their moment and levels are left out. Its PAW file is pslibrary's, regenerated with an added f projector that was set by agreement with VASP."], "structure": {"cell": {"a": 8.476, "c": 6.755}, "sites": [["Rb", "2a", 0, 0, 0], ["Nd", "2c", 0, 0.5, 0.25], ["Si", "2d", 0, 0.5, 0.75], ["C", "8g", 0.194, 0.2776, 0.6282], ["N", "8g", 0.0954, 0.6222, 0.9127], ["N", "8g", 0.1603, 0.7355, 0.3379]], "relaxed_in": "r²SCAN", "starting_structure": "a calculated one from the Open Quantum Materials Database"}, "values": {"band_gap_eV": 5.46, "gap_type": "indirect", "valence_top_at": "Γ", "conduction_bottom_at": "zone-boundary point k = (0.5, 0, 0.5)", "least_direct_gap_eV": 5.55, "least_direct_gap_at": "zone-boundary point k = (0.5, 0, 0.5)"}, "ground_state": {"method": "r²SCAN", "program": "our DFT code", "energy_above_hull_meV_per_atom": 20, "band_gap_eV": 4.62, "magnetic_order_without_4f_moments": "none"}, "run_times": {"this_property": ["Our DFT code, HSE06 single point with band energies (15 atoms, 3×3×3 k-mesh, bands at 6 k-points): 61 s on 16 vCPUs (Intel Xeon)."]}}